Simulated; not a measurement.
{"formula": "NaTl2GaI4", "space_group": "P2/m", "property": "effective masses", "method": {"name": "r²SCAN+rVV10 without spin–orbit coupling or phonons, as the bare bands' conductivity masses, averaged over each edge's carriers at 300 K", "program": "The DFT code and BoltzTraP2 26.3.1", "known_error": "Without spin–orbit coupling, masses in compounds of Tl, Pb, Bi, Po or At can be far off, and in our tests on two lead chalcogenides were about four times the measured ones or more."}, "notes": ["A carrier's mass is the harmonic mean over directions.", "The distance to the next band is the least at one k-point, among the states within 0.1 eV of the edge.", "Spin–orbit coupling on its heavy atoms can change the masses markedly.", "Coordinates of k are in the reciprocal axes of the conventional cell.", "The remaining notes are on the crystal's structure and ground state.", "Without spin–orbit coupling, the gap in r²SCAN+rVV10 of a halide of Tl or Pb is typically about 10% too narrow.", "With spin–orbit coupling a gap in r²SCAN+rVV10 is usually too narrow, so it needn't be nearer the real one than the gap without."], "structure": {"cell": {"a": 8.147, "b": 4.688, "c": 8.349, "beta": 108.86}, "sites": [["Na", "1a", 0, 0, 0], ["Tl", "1f", 0, 0.5, 0.5], ["Tl", "1g", 0.5, 0, 0.5], ["Ga", "1e", 0.5, 0.5, 0], ["I", "2m", 0.2538, 0, 0.7726], ["I", "2n", 0.2382, 0.5, 0.2252]], "relaxed_in": "r²SCAN+rVV10", "starting_structure": "a calculated one from the Alexandria database"}, "values": {"electron_mass_mₑ": 0.31, "electron_masses_by_direction_mₑ": {"at 3° from [101]": 0.23, "along b": 0.29, "at 4° from [10−1]": 0.61}, "electron_density_of_states_mass_mₑ": 0.34, "effective_density_of_conduction_states_at_300_K_per_cm3": 5.1e+18, "conduction_bottom_at": "zone-boundary point k = (0.5, 0.5, −0.5)", "distance_to_the_next_conduction_band_eV": 0.13, "hole_mass_mₑ": 0.34, "hole_masses_by_direction_mₑ": {"along b": 0.29, "at 18° from c": 0.33, "at 18° from the normal to the bc plane": 0.41}, "hole_density_of_states_mass_mₑ": 0.35, "effective_density_of_valence_states_at_300_K_per_cm3": 5.1e+18, "valence_top_at": "Γ", "distance_to_the_next_valence_band_eV": 1.47}, "ground_state": {"method": "r²SCAN+rVV10", "program": "dft", "energy_above_hull_meV_per_atom": 60, "magnetic_order": "none"}, "run_times": {"this_property": ["r²SCAN+rVV10 single point with band energies (8 atoms, 32 k-points, bands at 52 k-points): 25 s on 4 vCPUs (Intel Xeon).", "r²SCAN+rVV10 single point with band energies, 5 runs (8 atoms, 32 k-points): from 15 s (bands at 212 k-points) to 25 s (bands at 320 k-points) on 16 vCPUs, summing to 88 s.", "BoltzTraP2, band interpolation and Boltzmann transport (8 atoms, 3 bands, 766 irreducible k-points): 21 s on 4 vCPUs (AMD EPYC).", "Together these used 27 vCPU-minutes."]}}